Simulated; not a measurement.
{"formula": "BaZn5", "space_group": "P6/mmm", "property": "relaxed structure and formation energy", "method": {"name": "r²SCAN", "program": "dft", "known_error": "On alloys and other crystals with few anions or none in our tests, it missed measured formation enthalpies by 0.05 eV per atom and volumes by 1.5% on average. Its competing phases and elements may have used any of our builds. Put on one zero, their energies agreed within 0.13 meV per atom in nine of ten, but about one magnetic run in fifty ended in another state."}, "notes": ["A learned potential took the relaxation's first steps, and DFT finished it. No distortion of lower symmetry was looked for, except any that an order of spins or orbitals brings, so the crystal may be unstable against one.", "The hull is built from a list of measured and predicted phases of these elements, in the same method. Most of those were relaxed by a learned potential and then loosely by DFT, which in a few left the potential's cell as it was.", "The states at the Fermi level are averaged over about 0.1 eV.", "A label such as Zn1 counts that element's sites, in the structure's order.", "The formation energy is relative to bcc Ba and hcp Zn."], "structure": {"cell": {"a": 5.668, "c": 4.24}, "sites": [["Ba", "1a", 0, 0, 0], ["Zn", "2c", "1/3", "2/3", 0], ["Zn", "3g", 0.5, 0, 0.5]], "relaxed_in": "r²SCAN", "before_relaxation": {"source": "a calculated one from the Alexandria database", "space_group": "P6/mmm", "cell": {"a": 5.912, "c": 4.118}, "sites": [["Ba", "1a", 0, 0, 0], ["Zn", "2c", "1/3", "2/3", 0], ["Zn", "3g", 0.5, 0, 0.5]]}}, "values": {"formation_energy_eV_per_atom": -0.18, "energy_above_hull_meV_per_atom": 80, "cohesive_energy_eV_per_atom": 1.75, "band_gap_eV": 0.0, "states_at_fermi_level_per_eV_per_atom": 0.42, "unenhanced_sommerfeld_coefficient_mJ_per_K2_per_mol_of_atoms": 0.98, "density_g_per_cm3": 6.54, "volume_Å3_per_atom": 19.66, "magnetic_order": "none", "dimensions_of_bonding": 3, "is_polar": false, "nearest_neighbours_Å": {"Zn–Zn": 2.68, "Ba–Zn": 3.27}, "neighbours": {"Ba": "18 Zn (6 at 3.27 and 12 at 3.54 Å) and 2 Ba at 4.24 Å", "Zn1": "9 Zn (6 at 2.68 and 3 at 3.27 Å) and 3 Ba at 3.27 Å", "Zn2": "8 Zn (4 at 2.68 and 4 at 2.83 Å) and 4 Ba at 3.54 Å [icosahedron]"}, "lowest_mixture_of_other_formulas": [{"formula": "BaZn3", "space_group": "Pmmn", "share_of_atoms": 0.533, "formation_energy_eV_per_atom": -0.223, "structure_is_from": "OQMD"}, {"formula": "BaZn13", "space_group": "Fm-3c", "share_of_atoms": 0.467, "formation_energy_eV_per_atom": -0.216, "structure_is_from": "the Materials Project"}], "energy_above_that_mixture_meV_per_atom": 40}, "notes_on_the_results": {"notes": ["The crystal lies 80 meV per atom above another structure of this formula, one from the Materials Project in space group Cmcm. That structure has a formation energy of −0.260 eV per atom and 19.7 Å³ per atom, and is listed with 12 atoms in its primitive cell. On its own mesh of k-points, that structure's gap is zero in r²SCAN. The Materials Project or the COD lists a sample in that space group.", "The relaxed crystal is itself among the listed phases, one built by analogy with a form of SrZn₅.", "No lower state came from starting with parallel spins."]}, "run_times": {"relaxation_and_ground_state": ["The learned potential PET-MAD, first guess at the structure, which DFT may not use (6 atoms): 8 s on 4 vCPUs (AMD EPYC).", "r²SCAN single point, 5 runs (6 atoms): from 7 s (324 k-points, light settings) to 13 s (972 k-points) on 4 vCPUs (Intel Xeon), summing to 53 s.", "r²SCAN relaxation (6 atoms, 441 k-points, 5 steps): 14 s on 4 vCPUs (Intel Xeon).", "r²SCAN single point with band energies (6 atoms, 441 k-points, bands at 171 k-points): 10 s on 4 vCPUs (Intel Xeon).", "Together these used 5.7 vCPU-minutes."]}}